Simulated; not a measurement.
{"fragment": "SiH2Cl2", "formula": "SiH2Cl2", "covered_by": "CH3*, 6 in the cell, or 4.8 a nm²", "face": "tetragonal WSi₂(112)", "about": "Part of a network of reactions for the thermal atomic layer deposition of WSi2 on itself. The slab was cut from the crystal at rev-vdW-DF2's lattice (a = 3.226, c = 7.858 Å), and is 8.4 Å thick, with its lowest 57% of atoms held and Si outermost. In rev-vdW-DF2 it had the lowest surface energy of 19 endings of 9 low-index faces that aren't polar, each in its smallest cell, at chemical potentials midway between those of the film's equilibria with its two neighbouring solids. In rev-vdW-DF2's tests of this slab with Cl, CO and an adatom, a finer k-mesh than the energies' moved an energy of adsorption by up to 0.005 eV (0.3%), a wider cell (where the site was the same) by 0.04 eV (2.4%), and more held layers by 0.09 eV (5.5%), where the percentages are of those energies' mean size. Its outer atoms shift off their symmetric places, in patterns that lie within 0.02 eV a cell of one another. The film is taken to be this form of the crystal, though it may grow in another, or be amorphous.", "method": "Plane-wave PAW DFT in our DFT code. rev-vdW-DF2 made the structures and vibrations, from starts that learned potentials proposed, and r²SCAN+rVV10, optB88-vdW and RPBE are single points on those structures. optB88-vdW is close kin to rev-vdW-DF2, so their agreement shows little. RPBE has no dispersion, so it binds large fragments too weakly, to the slab and to each other. A star marks what is adsorbed. Energies are electronic, with no zero-point energy unless they say so. PET-MAD ran with D3 dispersion. The slab is W24Si60, with its lowest 48 atoms held, in a cell of 1.24 nm² by 27.5 Å, with a dipole correction. Its k-mesh is 2×2 shifted for structures and 3×3 for energies, which are extrapolated from a Gaussian smearing of 0.2 eV. Each energy had a search for lower electronic states. rev-vdW-DF2's also tested for a magnet, and the other methods have spin only where it found one. In a bond or a structure the slab's atoms are marked (s) and the layer's (l), and z is from the slab's highest atom under the layer alone. Atoms count as bonded within 1.22 times the sum of their covalent radii plus 0.1 Å, and hollows of different stacking aren't told apart. Wavenumbers are with the slab held still, so by the reduced mass the stretch of a bond to one of its atoms is too low, by up to about half where that atom is much the lighter. The layer is held still too, so the stretch of a heavy atom's bond to one of its light atoms can be several times too low. The layer's copies are spectators, and whatever the equation names is added to them. Every structure has that same count, which stay whole on the slab but are arranged anew, and its energy is taken against the layer alone, as its own search arranged it, which needn't be the lowest way. What is added can squeeze the spectators into the rest of a small cell, which can cost more than on a wide face at this coverage. Only a metal atom that is added, bare or in a complex, may bond to spectators, and not if one of its ligands is their like. Any other bond to one counts as another species, and so as another step. Whether such a layer would form, or last at a process's temperature, isn't tested here.", "the_layer_alone_in_rev-vdW-DF2": {"copies_by_their_bonds": {"C to 1 Si": 6}}, "known_errors": ["Against 9 binding energies of H, O and small molecules on Ru, Rh and Ir, derived from measurements, the mean absolute error was 0.33 eV (29% of the mean size) in rev-vdW-DF2, 0.49 (43%) in r²SCAN+rVV10, 0.33 (29%) in optB88-vdW and 0.29 (25%) in RPBE. In rev-vdW-DF2, all of them were too strong. RPBE's error is mostly that of NH₃ and two alkanes, which it binds too weakly or not at all. In rev-vdW-DF2, 7 differences between them of over 0.2 eV (0.61 on average) were 25% off, and 100% had the right sign. So rev-vdW-DF2 missed our pass mark (0.2 eV and 25%, with differences under 50% off and 85% right in sign). Trends between faces are barely tested. No measured case had a halogen, a precursor or a large ligand, or was on Mo or a compound.", "That check is of clean faces. Among spectators only two values were checked, water's binding among O on Ru and CO's barrier to burning among O on Rh (with 0.44 of a layer, against the measured 0.5), and the mean absolute error was 0.18 eV (20% of the mean size) in rev-vdW-DF2, 0.33 (37%) in r²SCAN+rVV10, 0.18 (21%) in optB88-vdW and 0.27 (30%) in RPBE. These are too few for a pass.", "A lower arrangement may exist. A fragment that is no step's reactant has seldom had such a start.", "Of 161 random states and tops on covered faces, a search twice as long from another seed found one lower by over 0.1 eV for 29 (18%), by 1.12 eV at most, and only a higher one for 25. It found one for 1 of the 2 that had none.", "In 14 random cases with no spin in the narrower cells, VASP's r²SCAN+rVV10 gave the saddles' heights over their two ends within 0.008 eV of this program's on average (1.0% of their mean size), and 0.04 eV at worst."], "search": "The learned potential PET-MAD relaxed 56 starts, and then 32 changes to the lowest. The starts brought the free molecule down onto the layer or into a hole in it, or took its poses from the clean face, so a lower form may lie behind a barrier. Another learned potential relaxed the lowest again. DFT relaxed 5 of the proposed structures.", "reaction": "SiH2Cl2(g) → SiH2Cl2*", "its_energy_eV": {"covered": {"rev-vdW-DF2": -0.26, "r²SCAN+rVV10": -0.29, "optB88-vdW": -0.36, "RPBE": 0.19, "range": "0.55 eV, 200% of their mean size (0.10 eV without RPBE)", "signs": "differ, but only by RPBE's"}, "clean": {"rev-vdW-DF2": -0.38, "r²SCAN+rVV10": -0.39, "optB88-vdW": -0.46, "RPBE": 0.18}}, "rise_from_the_clean_face_eV": {"rev-vdW-DF2": 0.12, "r²SCAN+rVV10": 0.1, "optB88-vdW": 0.1, "RPBE": 0.02, "range": "0.10 eV, of values near zero (0.02 eV without RPBE)", "signs": "too near zero to tell"}, "in_rev-vdW-DF2": {"bonded": "it lies clear of the slab", "bonded_on_the_clean_face": "no bond to the slab", "bonds_to_the_slab_Å": "none, and the nearest contact is 3.50 Å", "own_bonds_Å": {"Cl1–Si2": 2.06, "Si2–H3": 1.49, "Si2–H4": 1.48, "Si2–Cl5": 2.06}, "bader_charge_e": -0.01, "bader_charges_e": {"Cl1": -0.74, "Si2": 2.75, "H3": -0.64, "H4": -0.63, "Cl5": -0.74}, "work_function_eV": {"the_layer_alone": 4.12, "with_it": 4.36}, "wavenumbers_cm-1": "18 28 35 36 53 99 179 499 554 593 701 836 921 2183 2212", "to_the_nearest_spectators_Å": ["Si2–H(l) 3.17", "Si2–H(l) 3.17", "Si2–H(l) 3.44"], "structure_Å": "Cl1 0.00 0.00 5.11; Si2 -0.64 1.74 4.22; H3 -0.91 1.47 2.79; H4 0.39 2.78 4.43; Cl5 -2.39 2.37 5.11; H(l) 1.56 0.48 2.32; H(l) -1.90 3.94 2.32; H(l) -1.42 -0.99 2.28"}, "run_times": ["a search for a fragment's layers with the learned potential PET-MAD (156 atoms): 7,983 s on 16 vCPUs (AMD EPYC).", "anneals by molecular dynamics, and relaxations with a learned potential, and not DFT (108 atoms): 103 s on one shared H100.", "relaxations with a learned potential, and not DFT, 2 runs (108 to 113 atoms): 1 to 2 s each on one shared H100.", "rev-vdW-DF2 relaxation of a slab in our DFT code, 6 runs (108 to 113 atoms): 119 to 444 s each on 16 vCPUs (AMD EPYC, Intel Xeon).", "rev-vdW-DF2 single point on a slab in our DFT code, with a search for lower electronic states, 4 runs (108 to 113 atoms): 53 to 310 s each on 16 vCPUs (AMD EPYC, Intel Xeon).", "a search for a fragment's poses with the learned potential PET-MAD (89 atoms): 483 s on 16 vCPUs (AMD EPYC).", "a search for a fragment's poses among spectators with the learned potential PET-MAD (113 atoms): 295 s on 16 vCPUs (AMD EPYC).", "r²SCAN+rVV10 single point on a slab in our DFT code, with a search for lower electronic states, 2 runs (108 to 113 atoms): 122 to 257 s each on 16 vCPUs (AMD EPYC, Intel Xeon).", "optB88-vdW single point on a slab in our DFT code, with a search for lower electronic states, 2 runs (108 to 113 atoms): 39 to 44 s each on 16 vCPUs (AMD EPYC).", "RPBE single point on a slab in our DFT code, with a search for lower electronic states, 2 runs (108 to 113 atoms): 31 to 44 s each on 16 vCPUs (AMD EPYC, Intel Xeon).", "rev-vdW-DF2 force constants of an adsorbate by finite differences in our DFT code (113 atoms): 1,073 s on 16 vCPUs (Intel Xeon)."]}